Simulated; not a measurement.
{"formula": "NdEr3S6", "space_group": "P2_1/m", "property": "point defect", "of": {"defect": "Er on Nd's site"}, "method": {"name": "DD-RSH-CAM supercell at one k-point, with the atoms held where r²SCAN left them after a search in PBEsol, and corrected for its size, with the 4f electrons of Er held in the core, as many as Er³⁺ has", "program": "VASP 6.6.1, with our DFT code for the band gap and the permittivities, and pydefect 0.10.1 for the correction", "known_error": "This sort of defect wasn't checked systematically, but donors' levels deeper than 0.1 eV were 0.4 eV from measured ones on average, and anion vacancies' 0.2 eV; any level at which the 4f shell of Er gains or loses an electron is missing, and so is any charge that needs one."}, "notes": ["Charges from +2 to −2 were calculated, in a supercell of 60 atoms whose images lie 11.0 Å apart. There, at one mean-value k-point, away from Γ, VASP relaxed 16 defect structures with PBEsol, and then, with r²SCAN, the best at each charge that the defect held. A relaxation stops, often at its first step in the second functional, once it is predicted to gain under 4 meV more in the first or 8 meV in the second, and that gain is counted. One that runs out of steps may have up to 50 meV left. The size correction (after Kumagai and Oba) uses a static permittivity of 14.3 to 16.9 by axis.", "An electron that might trap itself beside it wasn't sought. This Er has no valence electron left to give once the defect's charge is 0, so at +2 the further holes are on the host's atoms. Only the nearest neighbours are listed, so longer bonds may be left out.", "The remaining notes are on the crystal's structure and ground state.", "Nd and Er are calculated as trivalent, with their 4f electrons held in the core, so those moments and levels are left out. Their PAW files are pslibrary's, regenerated with an added f projector that was set by agreement with VASP.", "The gap in r²SCAN is typically 20 to 30% too narrow, by our tests."], "values": {"host_band_gap_eV": 2.11, "stable_charges": [2, 0], "transition_levels": [{"charges": "+2/0", "above_valence_band_eV": 0.37, "below_conduction_band_eV": 1.73}]}, "structure": {"cell": {"a": 10.992, "b": 3.952, "c": 11.262, "beta": 108.85}, "sites": [["Nd", "2e", 0.0492, 0.25, 0.1952], ["Er", "2e", 0.1614, 0.25, 0.5868], ["Er", "2e", 0.4412, 0.25, 0.3328], ["Er", "2e", 0.6801, 0.25, 0.0019], ["S", "2e", 0.1186, 0.25, 0.9635], ["S", "2e", 0.3944, 0.25, 0.5584], ["S", "2e", 0.4777, 0.25, 0.1117], ["S", "2e", 0.7343, 0.25, 0.7719], ["S", "2e", 0.8027, 0.25, 0.2513], ["S", "2e", 0.9182, 0.25, 0.5932]], "relaxed_in": "r²SCAN", "starting_structure": "a calculated one from the Materials Project"}, "ground_state": {"method": "r²SCAN", "program": "our DFT code", "energy_above_hull_meV_per_atom": 0, "magnetic_order_without_4f_moments": "none"}, "notes_on_the_results": {"notes": ["VASP then ran DD-RSH-CAM on three of the defect's structures and on the perfect cell, with the atoms held. Those are the states that were stable in r²SCAN or might become so, and the hybrid hasn't tested any other charge. The valence-band top is the perfect cell's highest level, moved by r²SCAN's step from its k-point to the true top, and the gap of 2.1 eV is DD-RSH-CAM's by our DFT code. The 4f electrons of Nd and Er are held in the core, so any band edge, level or trapping that they would bring is left out. DD-RSH-CAM's share of exact exchange falls from 100% at short range to 16% at long range, which is the inverse of the crystal's electronic permittivity, and is half way between at 0.4 Å.", "As the Fermi level rises through the gap, the defect's charge goes from +2 to 0. (+2/0) lies 0.37 eV above the valence-band top and 1.73 eV below the conduction-band bottom. It takes more than one electron at once (negative U), and there the charge +1 lies 0.41 eV higher. No negative state was found to be stable in the gap.", "Counting from the valence-band top, the study from r²SCAN's energies, in HSE06's gap of 1.8 eV, has (+2/0) at 0.03 eV. That puts (+2/0) 1.77 eV below HSE06's conduction-band bottom.", "At a charge of 0, it has 8 S at 2.78 to 3.04 Å, where Nd had 8 S at 2.89 to 3.03 Å. At a charge of +2, it has 8 S at 2.68 to 3.15 Å, where Nd had 8 S at 2.89 to 3.03 Å, and lies 0.4 Å off the site, and 2 S atoms have moved 0.7 to 0.8 Å off their sites, and two S have formed a bond of 2.13 Å."]}, "run_times": {"this_property": ["Our DFT code, r²SCAN DFPT permittivity and Born charges with their ground state (20 atoms, 48 k-points, 336-point k-mesh for the field's response in a reduced basis): 9.8 min on 16 vCPUs (AMD EPYC).", "Our DFT code, RPA@r²SCAN dielectric matrix at one q-point with its ground state (20 atoms, 2 k-points, 1,932 empty bands, 150 eV screening cutoff): 2.1 min on 16 vCPUs (Intel Xeon).", "Our DFT code, DD-RSH-CAM single point (20 atoms, 48 k-points): 4.4 min on 32 vCPUs (Intel Xeon).", "Our DFT code, r²SCAN single point (20 atoms, 24 k-points): 19 s on 4 vCPUs (Intel Xeon).", "Our DFT code, HSE06 single point (20 atoms, 48 k-points): 1.9 min on 32 vCPUs (AMD EPYC).", "Our DFT code, r²SCAN single point with band energies (20 atoms, 48 k-points, bands at 4 k-points): 24 s on 4 vCPUs (Intel Xeon).", "Our DFT code, r²SCAN DFPT Γ-point phonons, permittivity and Born charges with their ground state (20 atoms, 48 k-points, 336-point k-mesh for the field's response in a reduced basis): 34 min on 16 vCPUs (Intel Xeon).", "pydefect, finite-size charge corrections, 24 runs: 1 to 7 s each on 4 vCPUs (AMD EPYC), summing to 71 s.", "Its runs, timed or not, include those on the perfect crystal, and the semilocal search for the defect's structures."]}}